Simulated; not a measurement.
{"formula": "La2Ni4CuAs3", "space_group": "P-4m2", "property": "relaxed structure and formation energy", "method": {"name": "r²SCAN", "program": "dft", "known_error": "On compounds other than oxides and halides in our tests, it missed measured formation enthalpies by 0.06 eV per atom and volumes by 1.6% on average. Its competing phases and elements may have used any of our builds. Put on one zero, their energies agreed within 0.13 meV per atom in nine of ten, but about one magnetic run in fifty ended in another state."}, "notes": ["A learned potential took the relaxation's first steps, and DFT finished it. No distortion of lower symmetry was looked for, except any that an order of spins or orbitals brings, so the crystal may be unstable against one.", "The hull is built from a list of measured and predicted phases of these elements, in the same method. Most of those were relaxed by a learned potential and then loosely by DFT, which in a few left the potential's cell as it was.", "In our tests the cohesive energies of 22 transition metals missed by 0.4 eV per atom on average, and a compound carries its elements' errors in proportion.", "The states at the Fermi level are averaged over about 0.1 eV.", "A label such as Ni1 counts that element's sites, in the structure's order.", "The formation energy is relative to double hcp La, ferromagnetic fcc Ni, fcc Cu and black As (not its usual form).", "Our list of phases has no other structure of this formula, so none was compared."], "values": {"formation_energy_eV_per_atom": -0.806, "energy_above_hull_meV_per_atom": 29, "cohesive_energy_eV_per_atom": 4.7, "band_gap_eV": 0.0, "states_at_fermi_level_per_eV_per_atom": 0.48, "unenhanced_sommerfeld_coefficient_mJ_per_K2_per_mol_of_atoms": 1.13, "density_g_per_cm3": 8.01, "volume_Å3_per_atom": 16.6, "magnetic_order": "none", "dimensions_of_bonding": 3, "is_polar": false, "nearest_neighbours_Å": {"Ni–As": 2.38, "Ni–Cu": 2.38, "La–Ni": 3.15}, "neighbours": {"La": "8 Ni (4 at 3.15 and 4 at 3.21 Å), 6 As (4 at 3.16 and 2 at 3.18 Å) and 2 Cu at 3.18 Å [LaAs₆ trigonal prism; 1 more As at 3.60 Å]", "Ni1 and Ni2": "4 As at 2.43 Å, 4 Ni at 2.95 Å and 4 La at 3.15 Å [NiAs₄ tetrahedron, angles 105 to 119°]", "Ni3": "2 Cu at 2.38 Å, 3 As (2 at 2.38 and 1 at 2.39 Å) and 4 La at 3.21 Å", "Cu": "4 Ni at 2.38 Å and 4 La at 3.18 Å", "As1": "4 Ni at 2.38 Å and 4 La at 3.18 Å [distorted AsNi₄La₄ triangular dodecahedron]", "As2": "5 Ni (1 at 2.39 and 4 at 2.43 Å) and 4 La at 3.16 Å"}, "lowest_mixture_of_other_formulas": [{"formula": "LaNi5As3", "space_group": "Cmcm", "share_of_atoms": 0.45, "formation_energy_eV_per_atom": -0.63, "structure_is_by_analogy": true}, {"formula": "LaAs", "space_group": "Fm-3m", "share_of_atoms": 0.3, "formation_energy_eV_per_atom": -1.838, "structure_is_from": "the Materials Project"}, {"formula": "Ni", "share_of_atoms": 0.15}, {"formula": "Cu", "share_of_atoms": 0.1}], "energy_above_that_mixture_meV_per_atom": 29}, "structure": {"cell": {"a": 4.175, "c": 9.525}, "sites": [["La", "2g", 0, 0.5, 0.248], ["Ni", "1a", 0, 0, 0], ["Ni", "1b", 0.5, 0.5, 0], ["Ni", "2g", 0, 0.5, 0.6189], ["Cu", "1c", 0.5, 0.5, 0.5], ["As", "1d", 0, 0, 0.5], ["As", "2g", 0, 0.5, 0.8704]], "relaxed_in": "r²SCAN", "before_relaxation": {"source": "a calculated one from the Alexandria database", "space_group": "P-4m2", "cell": {"a": 4.195, "c": 9.595}, "sites": [["La", "2g", 0, 0.5, 0.2482], ["Ni", "1a", 0, 0, 0], ["Ni", "1b", 0.5, 0.5, 0], ["Ni", "2g", 0, 0.5, 0.6207], ["Cu", "1c", 0.5, 0.5, 0.5], ["As", "1d", 0, 0, 0.5], ["As", "2g", 0, 0.5, 0.8698]]}}, "notes_on_the_results": {"notes": ["Through its 6 As, La shares faces with 2 La, edges with 2 La and 9 Ni, and corners with 8 La (La–As–La 125 to 138°) and 10 Ni. Through their 4 As, Ni1 and Ni2 each share edges with 4 La and 4 Ni, and corners with 8 La and 8 Ni (Ni–As–Ni 119 to 121°). Through its 3 As, Ni3 shares edges with 5 La, and corners with 2 La and 10 Ni (Ni–As–Ni 103 to 123°). That count leaves out Cu.", "The LaNi₅As₃ in the mixture lies 20 meV per atom below a measured form, which is in space group Pnma (COD 7222508).", "No lower state came from starting with parallel or opposed spins."]}, "run_times": {"relaxation_and_ground_state": ["The learned potential PET-OMat, first guess at the structure, which DFT may not use (10 atoms): 12 s on 4 vCPUs (AMD EPYC).", "r²SCAN single point, 10 runs: from 13 s (10 atoms, 196 k-points, light settings) to 60 s (20 atoms, 98 k-points, spin-polarised, light settings) on 4 vCPUs (AMD EPYC), summing to 4.5 min.", "r²SCAN single point, 2 runs (20 atoms, spin-polarised, light settings): 30 s (108 k-points) and 44 s (128 k-points) on 16 vCPUs (AMD EPYC).", "r²SCAN relaxation (10 atoms, 256 k-points, 5 steps): 14 s on 16 vCPUs (AMD EPYC).", "r²SCAN single point with band energies (10 atoms, 256 k-points, bands at 144 k-points): 19 s on 16 vCPUs (AMD EPYC).", "Together these used 47 vCPU-minutes."]}}